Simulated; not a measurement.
{"formula": "FeC3O2N2H7S", "space_group": "P-1", "property": "a calculation that gave no result", "of": {"calculation": "an absorption spectrum", "settings": {"gap": "HSE06", "wavelength": 589, "thickness": 500}}, "method": {"name": "an absorption spectrum, for the crystal as relaxed in r²SCAN+rVV10", "program": "dft"}, "notes": ["The remaining notes are on the crystal's structure and ground state.", "Without a U, the gap in r²SCAN+rVV10 of a compound with moments on an open d shell can be several times too narrow.", "r²SCAN+rVV10 can choose the wrong magnetic order, or give one to a crystal that really has none."], "structure": {"cell": {"a": 4.909, "b": 7.698, "c": 9.267, "alpha": 78.15, "beta": 81.43, "gamma": 80.96}, "sites": [["Fe", "2i", 0.0017, 0.1241, 0.3775], ["C", "2i", -0.0034, 0.251, 0.8442], ["C", "2i", 0.0589, 0.719, 0.3166], ["C", "2i", 0.2032, 0.6201, 0.0729], ["O", "2i", 0.4057, 0.5782, 0.6664], ["O", "2i", 0.4171, 0.1054, 0.1369], ["N", "2i", 0.2497, 0.708, 0.6387], ["N", "2i", 0.2568, 0.1054, 0.2431], ["H", "2i", 0.0266, 0.8874, 0.1027], ["H", "2i", 0.0263, 0.5834, 0.3738], ["H", "2i", 0.1697, 0.6434, 0.9564], ["H", "2i", 0.1776, 0.4811, 0.122], ["H", "2i", 0.2121, 0.2684, 0.8485], ["H", "2i", 0.271, 0.738, 0.3253], ["H", "2i", 0.4183, 0.6369, 0.0767], ["S", "2i", 0.182, 0.1291, 0.5813]], "relaxed_in": "r²SCAN+rVV10", "starting_structure": "a measured one from the Crystallography Open Database"}, "ground_state": {"method": "r²SCAN+rVV10", "program": "dft", "energy_above_hull_meV_per_atom": 386, "magnetic_order": "antiferromagnetic"}, "notes_on_the_results": {"notes": ["The electrons settled in another state when the spectrum was calculated.", "The remaining notes are on the crystal's structure and ground state.", "Its volume ends 6% smaller than in the measured structure from which it began. The calculation leaves out thermal and zero-point expansion."]}, "run_times": {"this_calculation": ["r²SCAN+rVV10 single point with independent-particle optics (32 atoms, 112 k-points, 56-point k-mesh for the optics, 153 bands, k·p interpolation between the k-points, spin-polarised): 2.0 min on 16 vCPUs (AMD EPYC).", "r²SCAN+rVV10 single point with independent-particle optics (32 atoms, 112 k-points, 1 k-point for the optics, 53 empty bands, spin-polarised): 3.4 min on 16 vCPUs (AMD EPYC).", "Together these used 85 vCPU-minutes."]}}